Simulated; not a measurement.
{"formula": "Sb2O2(SO4)", "space_group": "P2_12_12", "property": "Seebeck coefficient against doping and temperature", "of": {"carriers": "holes"}, "method": {"name": "Boltzmann equation at a constant relaxation time, on r²SCAN's bands with spin–orbit coupling and without rVV10", "program": "The DFT code and BoltzTraP2 26.3.1", "known_error": "In our only tests with gaps over 1 eV in r²SCAN, on three oxides and TiCoSb, whose gaps reach 2.2 eV, it fell short of all 14 measured coefficients, typically by a third. Our checks add no k-points between the lines that a note describes, so a value can occasionally be off by several times what they show, above all where many bands cross near an edge, as in a supercell."}, "notes": ["Each mass is that of one parabolic band with as many holes and the same conductivity or Seebeck coefficient.", "The values without an axis are for grains of all orientations side by side.", "While one sign of carrier conducts, the coefficient depends on how the relaxation time changes with energy, and not on its length. The second set of values has scattering in proportion to the density of states, which in doped crystals missed measurements by more, nearly always falling short, and sometimes had the wrong sign.", "Doping only moves the Fermi level in the static crystal's bands, which is crude at 10²¹ per cm³. Phonon drag and polarons are left out, and whether the crystal can be so doped or so heated isn't calculated.", "The remaining notes are on the crystal's structure and ground state.", "The gap in r²SCAN+rVV10 is typically 20 to 30% too narrow, by our tests.", "With spin–orbit coupling a gap in r²SCAN+rVV10 is usually too narrow, so it needn't be nearer the real one than the gap without."], "caution": "Some of these results are doubtful; see the notes after them.", "values": {"net_doping_per_cm3": [1e+18, 1e+19, 1e+20, 1e+21], "seebeck_coefficient_microvolt_per_K": {"300 K": [700, 502, 306, 121], "600 K": [765, 566, 368, 170], "900 K": [791, 593, 394, 193]}, "seebeck_coefficient_with_scattering_by_density_of_states_microvolt_per_K": {"300 K": [655, 458, 271, 121], "600 K": [753, 555, 358, 166], "900 K": [783, 585, 386, 187]}, "seebeck_coefficient_by_axis_microvolt_per_K": {"a": {"300 K": [704, 506, 310, 128], "600 K": [771, 572, 374, 176], "900 K": [797, 598, 400, 199]}, "b": {"300 K": [699, 500, 303, 112], "600 K": [755, 556, 358, 158], "900 K": [779, 581, 382, 180]}, "c": {"300 K": [698, 500, 306, 135], "600 K": [779, 581, 383, 187], "900 K": [809, 611, 412, 212]}}, "conductivity_over_relaxation_time_1e18_per_ohm_m_s": {"300 K": [0.011, 0.11, 1.1, 11], "600 K": [0.011, 0.11, 1.1, 11], "900 K": [0.011, 0.11, 1.1, 10]}, "conductivity_over_relaxation_time_by_axis_1e18_per_ohm_m_s": {"a": {"300 K": [0.012, 0.12, 1.2, 11], "600 K": [0.012, 0.12, 1.2, 12], "900 K": [0.011, 0.11, 1.1, 11]}, "b": {"300 K": [0.017, 0.17, 1.7, 16], "600 K": [0.016, 0.16, 1.6, 15], "900 K": [0.014, 0.14, 1.4, 13]}, "c": {"300 K": [0.0056, 0.056, 0.55, 5.4], "600 K": [0.0057, 0.057, 0.57, 5.9], "900 K": [0.0059, 0.059, 0.59, 6.0]}}, "fermi_level_below_the_valence_band_top_eV": {"300 K": [-0.14, -0.08, -0.02, 0.07], "600 K": [-0.34, -0.22, -0.1, 0.05], "900 K": [-0.55, -0.37, -0.19, 0.01]}, "conductivity_mass_in_electron_masses": {"300 K": [2.5, 2.5, 2.5, 2.6], "600 K": [2.6, 2.6, 2.6, 2.6], "900 K": [2.7, 2.7, 2.7, 2.7]}, "seebeck_mass_in_electron_masses": {"300 K": [5.0, 5.0, 5.0, 4.6], "600 K": [4.1, 4.1, 4.0, 3.7], "900 K": [3.3, 3.3, 3.3, 3.0]}, "highest_power_factor_over_relaxation_time_1e10_W_per_m_K2_s": {"300 K": 17, "600 K": 31, "900 K": 38}, "doping_at_that_power_factor_per_cm3": {"300 K": 6e+20, "600 K": 1e+21, "900 K": 1e+21}, "seebeck_coefficient_at_that_power_factor_microvolt_per_K": {"300 K": 157, "600 K": 173, "900 K": 193}, "gap_of_these_bands_eV": 4.37}, "structure": {"cell": {"a": 4.993, "b": 10.84, "c": 4.956}, "sites": [["Sb", "4c", 0.1338, 0.3143, 0.2059], ["S", "2a", 0, 0, 0.191], ["O", "4c", 0.0073, 0.7497, 0.8648], ["O", "4c", 0.0433, 0.1089, 0.3636], ["O", "4c", 0.239, 0.9824, 0.0154]], "relaxed_in": "r²SCAN+rVV10", "starting_structure": "a guess, made by putting other elements into another crystal's structure, and relaxing or resizing it with learned potentials"}, "ground_state": {"method": "r²SCAN+rVV10", "program": "dft", "energy_above_hull_meV_per_atom": 0, "magnetic_order": "none"}, "notes_on_the_results": {"notes": ["The bands have a gap of 4.37 eV, against a gap of 4.49 eV without spin–orbit coupling.", "Within 0.3 eV of their top, the valence bands have maxima at a point near k = (0.15, 0, 0.5) (2 valleys, in one spin–orbit branch), at a point near k = (0, 0, 0.21) (2 valleys, 0.01 eV lower), at a point near k = (0.15, 0, 0.5) (2 valleys, in one spin–orbit branch, 0.02 eV lower), at the zone-boundary point k = (0, 0.5, 0.5) (one valley, 0.07 eV lower) and further off at other points. Here k is in the reciprocal axes of the conventional cell. Valleys with a barrier of under 15 meV between them count as one. Where the coupling parts the spins, a valley that is named for a point may lie beside it. Where two bands cross, the interpolation can make the crossing look like a valley.", "The sums count the calculated bands' states within 1.2 eV of the band edges, with BoltzTraP2's limit on the Fermi function's argument (fd._FD_XMAX) set to 60. For the second set, our script finds the mean squared velocity at each energy in bins of 0.005 meV, on up to eight randomly shifted k-meshes.", "BoltzTraP2 interpolated the bands from 489 k-points that symmetry leaves distinct, and misses further points near the edges by about 2 meV. The crystal's lattice planes lie up to 10.8 Å apart, so each k-point near a band edge was put on a line of 12 across the zone, at right angles to those planes. As a check, the sums were repeated with lines of half as many, and with a Fourier series that is smoother from one line to the next, each time with other random shifts. That changes the given tables of Seebeck coefficients and conductivities by 3% or less, with a coefficient's size taken as at least 86 μV/K and at most 500.", "The highest power factor is sought among the dopings of 10¹⁷ to 10²¹ per cm³ that give the coefficient the carriers' own sign, and leave the Fermi level within 0.5 eV of the gap. At 900 K it is still rising at one of those limits."]}, "run_times": {"this_property": ["r²SCAN single point, 2 runs (18 atoms): 14 s (48 k-points) and 20 s (168 k-points) on 4 vCPUs (AMD EPYC).", "r²SCAN single point with band energies, 2 runs (18 atoms, 48 k-points): 9 s (bands at 47 k-points) and 21 s (bands at 77 k-points) on 16 vCPUs (AMD EPYC).", "r²SCAN single point with band energies (18 atoms, 48 k-points, bands at 21 k-points): 17 s on 4 vCPUs (AMD EPYC).", "r²SCAN+SOC single point with band energies, 3 runs (18 atoms, 48 k-points): from 16 s (bands at 9 k-points) to 97 s (bands at 201 k-points) on 16 vCPUs, summing to 2.4 min.", "r²SCAN+SOC single point with band energies, 2 runs (18 atoms, 48 k-points): 89 s (bands at 142 k-points) and 5.0 min (bands at 143 k-points) on 16 vCPUs (Intel Xeon).", "BoltzTraP2, band interpolation and Boltzmann transport, 3 runs (18 atoms, 22 bands): from 21 s to 41 s (both of those: 489 irreducible k-points) on 4 vCPUs (AMD EPYC), summing to 85 s.", "BoltzTraP2, band interpolation and search for valleys (18 atoms, 22 bands, 210 irreducible k-points): 2 s on 4 vCPUs (Intel Xeon).", "Together these used 2.6 vCPU-hours."]}}